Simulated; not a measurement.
{"formula": "GdO2", "space_group": "C2/m", "property": "surface energy and band edges", "of": {"face": "(1 1 0)", "termination": "O, with Gd at 0.74 Å beneath it as cut"}, "method": {"name": "r²SCAN on a slab, with HSE06 for the band edges that are marked so", "program": "dft", "known_error": "Magnets with a gap are untested, and on ten faces of other crystals ionisation energies were on average 0.8 eV too low in r²SCAN and 0.4 eV off in HSE06, and up to 1.7 and 1.1 too low."}, "notes": ["The slab was started in the crystal's magnetic order, and no other was tried at the face.", "The band edges are the crystal's own, and leave out the face's states in the gap.", "The moments are sizes, for each element's outermost atoms, however deep those lie. Each is within a sphere whose radius is about 0.4 of its atom's shortest bond, so a change in that bond at the face changes the value by that alone.", "The cut breaks 24.9 Gd–O (2.30 to 2.68 Å) and 4.1 O–O (1.48 Å) bonds per nm², for the two new faces together.", "The slab's atoms weren't shaken in DFT, so any distortion that orders the orbitals at the face may have been missed. In our tests with a U on six faces whose ions have a choice of orbitals, shaking lowered two surface energies, by 12 and 23%.", "The slab is bare and stoichiometric. A learned potential (PET-OMat, with Tb for Gd) chose its cut and starting positions, from which r²SCAN relaxed it, with its middle held. A reconstruction may have been missed.", "The remaining notes are on the crystal's structure and ground state.", "The gap in r²SCAN is typically 20 to 30% too narrow, by our tests.", "r²SCAN can choose the wrong magnetic order, or give one to a crystal that really has none."], "caution": "Some of these results are doubtful; see the notes after them.", "values": {"surface_energy_J_per_m2": 1.5, "ionisation_energy_eV": 5.02, "electron_affinity_eV": 1.1, "ionisation_energy_hse06_eV": 5.57, "electron_affinity_hse06_eV": 0.07, "gap_at_face_eV": 0.93, "empty_surface_states_below_conduction_bottom_eV": 2.99, "tensile_surface_stress_averaged_over_directions_N_per_m": 0.9, "outer_atoms_move_out_from_slab_middle_A": {"O": -0.41}, "moment_within_spheres_of_topmost_atoms_μB": {"Gd": 6.81}, "their_moment_within_spheres_in_the_crystal_μB": {"Gd": 6.85}}, "structure": {"cell": {"a": 6.587, "b": 3.901, "c": 6.342, "beta": 97.88}, "sites": [["Gd", "4i", 0.1968, 0, 0.2301], ["O", "4i", 0.1507, 0, 0.8576], ["O", "4i", 0.4182, 0, 0.5698]], "relaxed_in": "r²SCAN", "starting_structure": "a guess, made by putting other elements into another crystal's structure, and relaxing or resizing it with learned potentials", "slab": {"atoms": 36, "thickness_A": 20.1, "surface_cell": {"a": 3.83, "b": 6.34, "gamma": 96.8}}}, "ground_state": {"method": "r²SCAN", "program": "dft", "energy_above_hull_meV_per_atom": 0, "magnetic_order": "antiferromagnetic"}, "notes_on_the_results": {"notes": ["Relaxing moves O atoms by up to 1.2 Å, so the values are of a face that has rearranged, and may no longer end as it was cut."]}, "run_times": {"this_property": ["The learned potential PET-OMat, first guess at the structure, which DFT may not use (6 atoms): 9 s on 4 vCPUs (AMD EPYC).", "The learned potential PET-OMat, screening and relaxations of candidate slabs, 3 runs (at most 96 atoms): from 34 s (1 face) to 2.6 min (12 faces) on 16 vCPUs (AMD EPYC), summing to 4.2 min.", "r²SCAN relaxation in a fixed cell, 6 runs (spin-polarised, cell with vacuum): from 20 s (18 atoms, 25 k-points, 5 steps) to 94 s (36 atoms, 15 k-points, 6 steps) on 16 vCPUs (AMD EPYC), summing to 5.2 min.", "r²SCAN single point, 6 runs (spin-polarised, cell with vacuum): from 18 s (18 atoms, 36 k-points) to 71 s (36 atoms, 24 k-points) on 16 vCPUs (AMD EPYC), summing to 4.0 min.", "r²SCAN single point, 6 runs (spin-polarised): from 10 s (6 atoms, 144 k-points) to 52 s (24 atoms, 8 k-points, cell with vacuum) on 4 vCPUs (AMD EPYC), summing to 2.9 min.", "r²SCAN single point with band energies, 3 runs (spin-polarised, cell with vacuum): from 58 s (24 atoms, 36 k-points, bands at 34 k-points) to 2.7 min (36 atoms, 24 k-points, bands at 35 k-points) on 16 vCPUs (AMD EPYC), summing to 6.4 min.", "r²SCAN single point with band energies, 2 runs (6 atoms, bands at 1 k-point, spin-polarised): 10 s (64 k-points) and 12 s (108 k-points) on 4 vCPUs (AMD EPYC).", "HSE06 single point with band energies (6 atoms, 64 k-points, bands at 10 k-points, spin-polarised): 23 s on 16 vCPUs (AMD EPYC).", "HSE06 single point, 3 runs (spin-polarised, cell with vacuum): from 5.4 min (18 atoms, 16 k-points) to 14 min (24 atoms, 8 k-points) on 16 vCPUs (AMD EPYC), summing to 33 min.", "Together these used 15 vCPU-hours.", "These runs were for 3 cuts of its faces together."]}}